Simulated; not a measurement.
{"formula": "LiLa2Pt4Ge3", "space_group": "P-4m2", "property": "Bader charges", "method": {"name": "r²SCAN, with Bader's analysis of the density", "program": "our DFT code", "known_error": "In our tests on over 100 crystals, our DFT code's and VASP's mean charges of an element differed by 0.01 e in the median, and by about 0.3 e at most, in perchlorates, where our DFT code's match a calculation with all the electrons."}, "notes": ["Sites are numbered by element in the order of the structure's list, and are given only where an element's atoms differ by 0.05 e or more.", "A Bader charge is not an oxidation state: in a salt it's usually smaller, and in an alloy it also counts how the atoms share the space.", "Our own script averages the atoms' charges, and gives any maximum of the density on a bond between two like atoms of a non-metal or metalloid to those atoms.", "Electrons between the atoms, as in an electride, count as an atom's unless the density has a maximum there.", "The values leave out spin–orbit coupling."], "values": {"mean_charges_e": {"Li": 0.85, "La": 1.66, "Pt": -1.18, "Ge": 0.19}, "charges_of_unlike_sites_e": {"Pt1": -0.87, "Pt2": -0.92, "Pt3": -1.47, "Ge1": -0.01, "Ge2": 0.29}, "mean_basin_volumes_Å3": {"Li": 3.2, "La": 21.2, "Pt": 24.6, "Ge": 15.9}}, "structure": {"cell": {"a": 4.33, "c": 10.213}, "sites": [["Li", "1a", 0, 0, 0], ["La", "2g", 0, 0.5, 0.2456], ["Pt", "1c", 0.5, 0.5, 0.5], ["Pt", "1d", 0, 0, 0.5], ["Pt", "2g", 0, 0.5, 0.872], ["Ge", "1b", 0.5, 0.5, 0], ["Ge", "2g", 0, 0.5, 0.631]], "relaxed_in": "r²SCAN", "starting_structure": "a calculated one from the Alexandria database"}, "ground_state": {"method": "r²SCAN", "program": "our DFT code", "energy_above_hull_meV_per_atom": 0, "magnetic_order": "none"}, "run_times": {"this_property": ["Our DFT code, r²SCAN single point with Bader charges (10 atoms, 486 k-points): 72 s on 4 vCPUs (Intel Xeon)."]}}